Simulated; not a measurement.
{"material": "amorphous Ga₀.₅Ta₀.₅O₁.₄₅N₀.₃₆ on GaN", "family": "amorphous insulators on GaN and silicon carbide", "design": {"channel": "GaN", "host": "Ga", "guest": "Ta", "share": 0.5, "nitrogen": 0.2}, "what": "one periodic stack of partly crystallised Ga₀.₅Ta₀.₅O₁.₄₅N₀.₃₆ and GaN(0001), with two interfaces", "formula": "Ga140Ta20H18N136O65", "method": "Quenched from the melt with the learned potential PET-MAD, and partly relaxed in r²SCAN with the channel's inner planes held. The barriers use this stack's line-up, HSE06 edges for the channel, and dielectric-dependent PBE0 edges for the vibrating glass. The channel is two mirrored halves, whose backs are capped with hydrogen and face each other across a gap.", "check_against_measurements": {"summary": "Barriers for holes were compared with 18 photoemission values from three groups, mostly of simple oxides on GaN. A change of insulator within one group's values was 0.63 eV off, against 1.03 eV for predicting no change, but among the metal oxides alone it was hardly better than predicting no change. Barriers for electrons failed the same check (1.6 eV off, no better than no change), and oxynitrides, the interface's own dipole and the other properties are unchecked.", "properties": {"barrier for holes": {"bar": "missed, with an error in a change of 0.63 eV, where 0.5 was allowed and predicting no change gives 1.03", "least_change_taken_as_resolved": "0.65 eV"}}, "failed": {"barrier for electrons": "an error in a change of 1.63 eV, against a bar of 0.50 and 1.60 for predicting no change"}}, "known_limit": "Against 12 measured cases on GaN and SiC, ten of this method's conduction edges were within about 0.8 eV, as often high as low. MgO's was about 3 eV too low, and that of an oxide of Al and Ti 1.5 eV too high. So a change in the barrier for electrons between insulators was no better than predicting none.", "caveats": ["By our own rule, a cell is partly crystallised if its cations' strongest Bragg peak is over half a perfect crystal's. Glassy ones have 0.15 to 0.4 of it, and some lie between.", "The hybrid's gaps of these glasses can miss those of real films by about 2 eV either way. Silica's is 9.9 eV against a measured 8.9 (Afanas'ev and Stesmans, 2000), and MgO's barriers on GaN are 2.3 eV for holes and 0.1 for electrons, against a measured 1.2 and 2.8 (Supardan and colleagues, 2019)."], "against_photoemission": "This very pair wasn't compared. In the check's Ga₂O₃ on GaN, the insulator's conduction edge over the channel's valence edge is 0.38 eV below one group's measured value, and the barrier for holes is within 0.1 eV of one group's measured value. In the check's Ta₂O₅ on GaN, the insulator's conduction edge over the channel's valence edge is 0.78 eV above one group's measured value, and the barrier for holes is 0.44 eV above one group's measured value. Nitrogen moves the valence edge, and this design may miss by another amount.", "quench_ps": 13.8, "partly_crystallised": true, "strongest_bragg_peak_of_the_cations": 0.522, "barriers_ev": {"electrons": 1.359, "holes": 0.164}, "r2scan_gap_at_one_k_point_ev": 1.676, "largest_force_left_ev_angstrom": 0.121, "structure_from_learned_potential": {"lattice_angstrom": [[9.567, 5.524, 0.0], [-9.567, 5.524, 0.0], [0.0, 0.0, 46.491]], "sites_fractional": [["Ga", 0.9996, 0.5018, 0.6028], ["Ga", 0.1582, 0.8309, 0.6042], ["Ga", 0.9975, 0.0001, 0.6032], ["Ga", 0.1686, 0.3348, 0.6039], ["Ga", 0.328, 0.6654, 0.6022], ["Ga", 0.3279, 0.1671, 0.6053], ["Ga", 0.5001, 0.5004, 0.6011], ["Ga", 0.6598, 0.8346, 0.603], ["Ga", 0.495, 0.9951, 0.6028], ["Ga", 0.6614, 0.333, 0.6019], ["Ga", 0.8295, 0.6685, 0.6025], ["Ga", 0.8348, 0.1716, 0.6044], ["N", 0.1638, 0.6694, 0.5891], ["N", 0.3283, 0.9991, 0.5917], ["N", 0.1633, 0.1666, 0.5896], ["N", 0.332, 0.5006, 0.589], ["N", 0.4936, 0.8315, 0.5886], ["N", 0.4936, 0.33, 0.5892], ["N", 0.665, 0.6697, 0.5887], ["N", 0.8304, 0.0016, 0.5908], ["N", 0.663, 0.1641, 0.5897], ["N", 0.8306, 0.5007, 0.5902], ["N", 0.9963, 0.8339, 0.5891], ["N", 0.0017, 0.3355, 0.5895], ["Ga", 0.1665, 0.6673, 0.5474], ["Ga", 0.3323, 0.0, 0.5485], ["Ga", 0.1665, 0.1669, 0.5479], ["Ga", 0.3326, 0.4998, 0.5473], ["Ga", 0.4993, 0.8331, 0.5471], ["Ga", 0.4985, 0.3322, 0.5474], ["Ga", 0.6667, 0.6674, 0.5472], ["Ga", 0.8332, 0.0005, 0.5482], ["Ga", 0.6666, 0.1659, 0.5477], ["Ga", 0.8334, 0.5002, 0.5477], ["Ga", 0.9998, 0.8336, 0.5474], ["Ga", 0.0005, 0.3333, 0.5478], ["N", 0.0, 0.5, 0.5339], ["N", 0.1667, 0.8333, 0.5339], ["N", 0.0, 0.0, 0.5339], ["N", 0.1667, 0.3333, 0.5339], ["N", 0.3333, 0.6667, 0.5339], ["N", 0.3333, 0.1667, 0.5339], ["N", 0.5, 0.5, 0.5339], ["N", 0.6667, 0.8333, 0.5339], ["N", 0.5, 0.0, 0.5339], ["N", 0.6667, 0.3333, 0.5339], ["N", 0.8333, 0.6667, 0.5339], ["N", 0.8333, 0.1667, 0.5339], ["Ga", 0.0, 0.5, 0.4918], ["Ga", 0.1667, 0.8333, 0.4918], ["Ga", 0.0, 0.0, 0.4918], ["Ga", 0.1667, 0.3333, 0.4918], ["Ga", 0.3333, 0.6667, 0.4918], ["Ga", 0.3333, 0.1667, 0.4918], ["Ga", 0.5, 0.5, 0.4918], ["Ga", 0.6667, 0.8333, 0.4918], ["Ga", 0.5, 0.0, 0.4918], ["Ga", 0.6667, 0.3333, 0.4918], ["Ga", 0.8333, 0.6667, 0.4918], ["Ga", 0.8333, 0.1667, 0.4918], ["N", 0.1667, 0.6667, 0.478], ["N", 0.3333, 1.0, 0.478], ["N", 0.1667, 0.1667, 0.478], ["N", 0.3333, 0.5, 0.478], ["N", 0.5, 0.8333, 0.478], ["N", 0.5, 0.3333, 0.478], ["N", 0.6667, 0.6667, 0.478], ["N", 0.8333, 1.0, 0.478], ["N", 0.6667, 0.1667, 0.478], ["N", 0.8333, 0.5, 0.478], ["N", 0.0, 0.8333, 0.478], ["N", 1.0, 0.3333, 0.478], ["Ga", 0.1667, 0.6667, 0.4359], ["Ga", 0.3333, 1.0, 0.4359], ["Ga", 0.1667, 0.1667, 0.4359], ["Ga", 0.3333, 0.5, 0.4359], ["Ga", 0.5, 0.8333, 0.4359], ["Ga", 0.5, 0.3333, 0.4359], ["Ga", 0.6667, 0.6667, 0.4359], ["Ga", 0.8333, 1.0, 0.4359], ["Ga", 0.6667, 0.1667, 0.4359], ["Ga", 0.8333, 0.5, 0.4359], ["Ga", 0.0, 0.8333, 0.4359], ["Ga", 1.0, 0.3333, 0.4359], ["N", 0.0, 0.5, 0.4221], ["N", 0.1667, 0.8333, 0.4221], ["N", 0.0, 0.0, 0.4221], ["N", 0.1667, 0.3333, 0.4221], ["N", 0.3333, 0.6667, 0.4221], ["N", 0.3333, 0.1667, 0.4221], ["N", 0.5, 0.5, 0.4221], ["N", 0.6667, 0.8333, 0.4221], ["N", 0.5, 0.0, 0.4221], ["N", 0.6667, 0.3333, 0.4221], ["N", 0.8333, 0.6667, 0.4221], ["N", 0.8333, 0.1667, 0.4221], ["Ga", 0.0, 0.5, 0.38], ["Ga", 0.1667, 0.8333, 0.38], ["Ga", 0.0, 0.0, 0.38], ["Ga", 0.1667, 0.3333, 0.38], ["Ga", 0.3333, 0.6667, 0.38], ["Ga", 0.3333, 0.1667, 0.38], ["Ga", 0.5, 0.5, 0.38], ["Ga", 0.6667, 0.8333, 0.38], ["Ga", 0.5, 0.0, 0.38], ["Ga", 0.6667, 0.3333, 0.38], ["Ga", 0.8333, 0.6667, 0.38], ["Ga", 0.8333, 0.1667, 0.38], ["N", 0.1667, 0.6667, 0.3663], ["N", 0.3333, 1.0, 0.3663], ["N", 0.1667, 0.1667, 0.3663], ["N", 0.3333, 0.5, 0.3663], ["N", 0.5, 0.8333, 0.3663], ["N", 0.5, 0.3333, 0.3663], ["N", 0.6667, 0.6667, 0.3663], ["N", 0.8333, 1.0, 0.3663], ["N", 0.6667, 0.1667, 0.3663], ["N", 0.8333, 0.5, 0.3663], ["N", 0.0, 0.8333, 0.3663], ["N", 1.0, 0.3333, 0.3663], ["H", 0.3333, 1.0, 0.3443], ["H", 0.1667, 0.1667, 0.3443], ["H", 0.3333, 0.5, 0.3443], ["H", 0.5, 0.8333, 0.3443], ["H", 0.6667, 0.6667, 0.3443], ["H", 0.6667, 0.1667, 0.3443], ["H", 0.8333, 0.5, 0.3443], ["H", 0.0, 0.8333, 0.3443], ["H", 1.0, 0.3333, 0.3443], ["Ga", 0.0063, 0.5034, 0.9993], ["Ga", 0.1676, 0.8329, 0.9971], ["Ga", 0.0065, 0.005, 0.0011], ["Ga", 0.173, 0.3398, 0.0029], ["Ga", 0.3431, 0.6763, 0.0005], ["Ga", 0.338, 0.1719, 0.9988], ["Ga", 0.5094, 0.5072, 0.0029], ["Ga", 0.6731, 0.8404, 0.0028], ["Ga", 0.5107, 0.0074, 0.999], ["Ga", 0.6742, 0.3396, 0.0011], ["Ga", 0.84, 0.6754, 0.9986], ["Ga", 0.8414, 0.1692, 0.0031], ["N", 0.1721, 0.67, 0.0132], ["N", 0.3381, 0.0022, 0.011], ["N", 0.1721, 0.1718, 0.0143], ["N", 0.3408, 0.5082, 0.0143], ["N", 0.506, 0.8419, 0.0147], ["N", 0.5061, 0.3367, 0.0142], ["N", 0.675, 0.673, 0.0149], ["N", 0.8409, 0.0032, 0.0154], ["N", 0.6738, 0.1721, 0.014], ["N", 0.8409, 0.5077, 0.0132], ["N", 0.0063, 0.8374, 0.0138], ["N", 0.0063, 0.34, 0.0151], ["Ga", 0.1671, 0.6674, 0.0553], ["Ga", 0.3334, 0.9997, 0.0545], ["Ga", 0.1674, 0.1668, 0.0561], ["Ga", 0.3344, 0.5017, 0.0564], ["Ga", 0.5004, 0.8346, 0.0563], ["Ga", 0.5004, 0.333, 0.0561], ["Ga", 0.6687, 0.6675, 0.0564], ["Ga", 0.8347, 0.0001, 0.0568], ["Ga", 0.6669, 0.167, 0.0561], ["Ga", 0.8348, 0.5017, 0.0555], ["Ga", 0.0009, 0.8332, 0.0555], ["Ga", 0.001, 0.3351, 0.0567], ["N", 0.0, 0.5, 0.0696], ["N", 0.1667, 0.8333, 0.0696], ["N", 0.0, 0.0, 0.0696], ["N", 0.1667, 0.3333, 0.0696], ["N", 0.3333, 0.6667, 0.0696], ["N", 0.3333, 0.1667, 0.0696], ["N", 0.5, 0.5, 0.0696], ["N", 0.6667, 0.8333, 0.0696], ["N", 0.5, 0.0, 0.0696], ["N", 0.6667, 0.3333, 0.0696], ["N", 0.8333, 0.6667, 0.0696], ["N", 0.8333, 0.1667, 0.0696], ["Ga", 0.0, 0.5, 0.1117], ["Ga", 0.1667, 0.8333, 0.1117], ["Ga", 0.0, 0.0, 0.1117], ["Ga", 0.1667, 0.3333, 0.1117], ["Ga", 0.3333, 0.6667, 0.1117], ["Ga", 0.3333, 0.1667, 0.1117], ["Ga", 0.5, 0.5, 0.1117], ["Ga", 0.6667, 0.8333, 0.1117], ["Ga", 0.5, 0.0, 0.1117], ["Ga", 0.6667, 0.3333, 0.1117], ["Ga", 0.8333, 0.6667, 0.1117], ["Ga", 0.8333, 0.1667, 0.1117], ["N", 0.1667, 0.6667, 0.1255], ["N", 0.3333, 1.0, 0.1255], ["N", 0.1667, 0.1667, 0.1255], ["N", 0.3333, 0.5, 0.1255], ["N", 0.5, 0.8333, 0.1255], ["N", 0.5, 0.3333, 0.1255], ["N", 0.6667, 0.6667, 0.1255], ["N", 0.8333, 1.0, 0.1255], ["N", 0.6667, 0.1667, 0.1255], ["N", 0.8333, 0.5, 0.1255], ["N", 0.0, 0.8333, 0.1255], ["N", 1.0, 0.3333, 0.1255], ["Ga", 0.1667, 0.6667, 0.1676], ["Ga", 0.3333, 1.0, 0.1676], ["Ga", 0.1667, 0.1667, 0.1676], ["Ga", 0.3333, 0.5, 0.1676], ["Ga", 0.5, 0.8333, 0.1676], ["Ga", 0.5, 0.3333, 0.1676], ["Ga", 0.6667, 0.6667, 0.1676], ["Ga", 0.8333, 1.0, 0.1676], ["Ga", 0.6667, 0.1667, 0.1676], ["Ga", 0.8333, 0.5, 0.1676], ["Ga", 0.0, 0.8333, 0.1676], ["Ga", 1.0, 0.3333, 0.1676], ["N", 0.0, 0.5, 0.1814], ["N", 0.1667, 0.8333, 0.1814], ["N", 0.0, 0.0, 0.1814], ["N", 0.1667, 0.3333, 0.1814], ["N", 0.3333, 0.6667, 0.1814], ["N", 0.3333, 0.1667, 0.1814], ["N", 0.5, 0.5, 0.1814], ["N", 0.6667, 0.8333, 0.1814], ["N", 0.5, 0.0, 0.1814], ["N", 0.6667, 0.3333, 0.1814], ["N", 0.8333, 0.6667, 0.1814], ["N", 0.8333, 0.1667, 0.1814], ["Ga", 0.0, 0.5, 0.2235], ["Ga", 0.1667, 0.8333, 0.2235], ["Ga", 0.0, 0.0, 0.2235], ["Ga", 0.1667, 0.3333, 0.2235], ["Ga", 0.3333, 0.6667, 0.2235], ["Ga", 0.3333, 0.1667, 0.2235], ["Ga", 0.5, 0.5, 0.2235], ["Ga", 0.6667, 0.8333, 0.2235], ["Ga", 0.5, 0.0, 0.2235], ["Ga", 0.6667, 0.3333, 0.2235], ["Ga", 0.8333, 0.6667, 0.2235], ["Ga", 0.8333, 0.1667, 0.2235], ["N", 0.1667, 0.6667, 0.2372], ["N", 0.3333, 1.0, 0.2372], ["N", 0.1667, 0.1667, 0.2372], ["N", 0.3333, 0.5, 0.2372], ["N", 0.5, 0.8333, 0.2372], ["N", 0.5, 0.3333, 0.2372], ["N", 0.6667, 0.6667, 0.2372], ["N", 0.8333, 1.0, 0.2372], ["N", 0.6667, 0.1667, 0.2372], ["N", 0.8333, 0.5, 0.2372], ["N", 0.0, 0.8333, 0.2372], ["N", 1.0, 0.3333, 0.2372], ["H", 0.3333, 1.0, 0.2592], ["H", 0.1667, 0.1667, 0.2592], ["H", 0.3333, 0.5, 0.2592], ["H", 0.5, 0.8333, 0.2592], ["H", 0.6667, 0.6667, 0.2592], ["H", 0.6667, 0.1667, 0.2592], ["H", 0.8333, 0.5, 0.2592], ["H", 0.0, 0.8333, 0.2592], ["H", 1.0, 0.3333, 0.2592], ["N", 0.1809, 0.3422, 0.6456], ["Ta", 0.0676, 0.341, 0.7273], ["O", 0.5723, 0.7534, 0.8517], ["O", 0.9688, 0.9594, 0.8025], ["O", 0.2312, 0.7155, 0.8486], ["O", 0.4152, 0.6499, 0.7949], ["O", 0.1827, 0.9682, 0.9084], ["O", 0.5061, 0.5107, 0.6406], ["O", 0.0228, 0.5106, 0.6422], ["O", 0.4786, 0.638, 0.6833], ["O", 0.7118, 0.6974, 0.7993], ["N", 0.2151, 0.5987, 0.908], ["O", 0.6616, 0.5966, 0.8816], ["Ga", 0.3533, 0.3572, 0.9487], ["O", 0.8394, 0.8333, 0.85], ["Ta", 0.7477, 0.4981, 0.8722], ["O", 0.2713, 0.4677, 0.8633], ["O", 0.6339, 0.3082, 0.641], ["Ga", 0.0133, 0.3419, 0.6604], ["O", 0.0156, 0.7118, 0.6918], ["O", 0.5095, 0.5178, 0.9628], ["Ta", 0.0076, 0.3145, 0.9416], ["O", 0.1151, 0.8827, 0.8382], ["O", 0.4181, 0.9102, 0.9103], ["Ta", 0.1356, 0.6607, 0.672], ["Ta", 0.1599, 0.5496, 0.8686], ["Ga", 0.643, 0.6766, 0.6597], ["O", 0.5142, 0.2373, 0.8071], ["O", 0.8166, 0.6915, 0.642], ["N", 0.5654, 0.7354, 0.9147], ["O", 0.7411, 0.5163, 0.7552], ["Ga", 0.594, 0.1555, 0.8345], ["Ga", 0.2897, 0.3104, 0.7398], ["O", 0.6121, 0.9169, 0.6999], ["Ga", 0.0311, 0.0005, 0.7375], ["O", 0.7018, 0.3468, 0.961], ["O", 0.4153, 0.9358, 0.7375], ["Ta", 0.6051, 0.3387, 0.7705], ["O", 0.9749, 0.4068, 0.8669], ["Ga", 0.3488, 0.5089, 0.6577], ["N", 0.2421, 0.2263, 0.8127], ["Ta", 0.7344, 0.8128, 0.8827], ["O", 0.7465, 0.0498, 0.7457], ["Ga", 0.6608, 0.683, 0.9457], ["O", 0.8177, 0.2434, 0.9179], ["O", 0.3108, 0.7865, 0.6852], ["Ta", 0.3954, 0.263, 0.8355], ["Ga", 0.3856, 0.594, 0.9069], ["N", 0.1321, 0.798, 0.9563], ["Ta", 0.044, 0.1426, 0.8146], ["O", 0.3204, 0.9004, 0.7962], ["Ta", 0.8792, 0.1968, 0.8802], ["O", 0.644, 0.1808, 0.6959], ["O", 0.8755, 0.6105, 0.8442], ["Ta", 0.7779, 0.1855, 0.7747], ["O", 0.3429, 0.1997, 0.9602], ["O", 0.5137, 0.9892, 0.6437], ["O", 0.8769, 0.8243, 0.9083], ["O", 0.7949, 0.3745, 0.7958], ["Ga", 0.7366, 0.8807, 0.7177], ["O", 0.185, 0.3587, 0.9621], ["O", 0.7336, 0.1758, 0.8584], ["O", 0.025, 0.2262, 0.6905], ["Ta", 0.257, 0.865, 0.7591], ["Ga", 0.2833, 0.8889, 0.8343], ["O", 0.6103, 0.3316, 0.8562], ["Ga", 0.2541, 0.5665, 0.7733], ["N", 0.2541, 0.465, 0.7417], ["O", 0.3605, 0.4176, 0.9121], ["O", 0.1106, 0.7965, 0.6435], ["N", 0.9663, 0.7005, 0.7862], ["O", 0.8906, 0.1694, 0.9651], ["Ga", 0.5213, 0.855, 0.9401], ["N", 0.0574, 0.2589, 0.9068], ["O", 0.072, 0.9941, 0.6943], ["Ta", 0.9678, 0.8302, 0.6687], ["O", 0.8339, 0.4985, 0.9065], ["Ga", 0.8486, 0.5183, 0.9457], ["O", 0.0921, 0.4873, 0.6921], ["N", 0.0918, 0.1876, 0.7445], ["N", 0.8381, 0.2061, 0.6446], ["O", 0.9473, 0.2134, 0.7951], ["Ta", 0.9645, 0.5173, 0.7791], ["Ga", 0.5944, 0.0532, 0.7254], ["Ta", 0.0291, 0.8718, 0.936], ["O", 0.0114, 0.9929, 0.6433], ["O", 0.6613, 0.8347, 0.9637], ["O", 0.0036, 0.1655, 0.8528], ["Ga", 0.4801, 0.8081, 0.6694], ["O", 0.106, 0.5158, 0.8003], ["Ga", 0.8181, 0.703, 0.7639], ["O", 0.5667, 0.0275, 0.959], ["Ta", 0.3733, 0.0374, 0.8957], ["O", 0.7802, 0.9992, 0.8894], ["N", 0.4115, 0.0545, 0.8532], ["Ta", 0.1733, 0.1768, 0.671], ["Ta", 0.5468, 0.6479, 0.8193], ["O", 0.6244, 0.818, 0.6419], ["O", 0.4875, 0.4643, 0.8302], ["O", 0.3549, 0.7164, 0.9606], ["Ta", 0.944, 0.7868, 0.8218], ["O", 0.7893, 0.7931, 0.6859], ["N", 0.8301, 0.6772, 0.9564], ["Ta", 0.6585, 0.1692, 0.6574], ["O", 0.1618, 0.9544, 0.7489], ["O", 0.0245, 0.9949, 0.9613], ["Ga", 0.6488, 0.1938, 0.9373], ["O", 0.5195, 0.1934, 0.9127], ["O", 0.444, 0.3283, 0.756], ["Ga", 0.1806, 0.6667, 0.9429], ["O", 0.3077, 0.2134, 0.8729], ["N", 0.0089, 0.4939, 0.9565], ["O", 0.3158, 0.6549, 0.6423], ["N", 0.8482, 0.8537, 0.7425], ["N", 0.6307, 0.2075, 0.7523], ["O", 0.3005, 0.2796, 0.6989], ["N", 0.9407, 0.3741, 0.75], ["Ga", 0.2164, 0.3001, 0.8862], ["O", 0.2942, 0.1629, 0.6446], ["O", 0.6564, 0.0872, 0.8045], ["O", 0.1709, 0.6678, 0.7551]]}, "structure_after_r2scan": {"lattice_angstrom": [[9.567, 5.524, 0.0], [-9.567, 5.524, 0.0], [0.0, 0.0, 46.491]], "sites_fractional": [["Ga", 0.9995, 0.499, 0.6029], ["Ga", 0.158, 0.828, 0.6042], ["Ga", 0.9976, 0.9972, 0.6034], ["Ga", 0.1685, 0.3318, 0.604], ["Ga", 0.3282, 0.663, 0.6024], ["Ga", 0.3279, 0.1649, 0.6053], ["Ga", 0.5002, 0.4985, 0.6009], ["Ga", 0.6593, 0.8316, 0.6033], ["Ga", 0.4947, 0.9931, 0.6027], ["Ga", 0.661, 0.331, 0.6023], ["Ga", 0.8292, 0.666, 0.6024], ["Ga", 0.8347, 0.1694, 0.6043], ["N", 0.1639, 0.6669, 0.5892], ["N", 0.3278, 0.9968, 0.5916], ["N", 0.1631, 0.1638, 0.5896], ["N", 0.3318, 0.4984, 0.589], ["N", 0.4936, 0.8294, 0.5887], ["N", 0.4937, 0.328, 0.5892], ["N", 0.6651, 0.6678, 0.5886], ["N", 0.8303, 0.9989, 0.5909], ["N", 0.663, 0.1626, 0.5896], ["N", 0.8306, 0.4983, 0.5903], ["N", 0.9964, 0.8314, 0.5891], ["N", 0.0019, 0.3333, 0.5895], ["Ga", 0.1665, 0.6671, 0.5476], ["Ga", 0.3323, 0.9998, 0.5485], ["Ga", 0.1664, 0.1667, 0.5479], ["Ga", 0.3326, 0.4996, 0.5474], ["Ga", 0.4993, 0.8328, 0.5473], ["Ga", 0.4986, 0.3319, 0.5475], ["Ga", 0.6668, 0.6673, 0.5472], ["Ga", 0.8331, 0.0001, 0.5483], ["Ga", 0.6666, 0.1659, 0.5478], ["Ga", 0.8332, 0.5, 0.5478], ["Ga", 0.9999, 0.8334, 0.5475], ["Ga", 0.0006, 0.3331, 0.5479], ["N", 0.0, 0.5, 0.5339], ["N", 0.1667, 0.8333, 0.5339], ["N", 0.0, 0.0, 0.5339], ["N", 0.1667, 0.3333, 0.5339], ["N", 0.3333, 0.6667, 0.5339], ["N", 0.3333, 0.1667, 0.5339], ["N", 0.5, 0.5, 0.5339], ["N", 0.6667, 0.8333, 0.5339], ["N", 0.5, 0.0, 0.5339], ["N", 0.6667, 0.3333, 0.5339], ["N", 0.8333, 0.6667, 0.5339], ["N", 0.8333, 0.1667, 0.5339], ["Ga", 0.0, 0.5, 0.4918], ["Ga", 0.1667, 0.8333, 0.4918], ["Ga", 0.0, 0.0, 0.4918], ["Ga", 0.1667, 0.3333, 0.4918], ["Ga", 0.3333, 0.6667, 0.4918], ["Ga", 0.3333, 0.1667, 0.4918], ["Ga", 0.5, 0.5, 0.4918], ["Ga", 0.6667, 0.8333, 0.4918], ["Ga", 0.5, 0.0, 0.4918], ["Ga", 0.6667, 0.3333, 0.4918], ["Ga", 0.8333, 0.6667, 0.4918], ["Ga", 0.8333, 0.1667, 0.4918], ["N", 0.1667, 0.6667, 0.478], ["N", 0.3333, 1.0, 0.478], ["N", 0.1667, 0.1667, 0.478], ["N", 0.3333, 0.5, 0.478], ["N", 0.5, 0.8333, 0.478], ["N", 0.5, 0.3333, 0.478], ["N", 0.6667, 0.6667, 0.478], ["N", 0.8333, 1.0, 0.478], ["N", 0.6667, 0.1667, 0.478], ["N", 0.8333, 0.5, 0.478], ["N", 0.0, 0.8333, 0.478], ["N", 1.0, 0.3333, 0.478], ["Ga", 0.1667, 0.6667, 0.4359], ["Ga", 0.3333, 1.0, 0.4359], ["Ga", 0.1667, 0.1667, 0.4359], ["Ga", 0.3333, 0.5, 0.4359], ["Ga", 0.5, 0.8333, 0.4359], ["Ga", 0.5, 0.3333, 0.4359], ["Ga", 0.6667, 0.6667, 0.4359], ["Ga", 0.8333, 1.0, 0.4359], ["Ga", 0.6667, 0.1667, 0.4359], ["Ga", 0.8333, 0.5, 0.4359], ["Ga", 0.0, 0.8333, 0.4359], ["Ga", 1.0, 0.3333, 0.4359], ["N", 0.0, 0.5, 0.4221], ["N", 0.1667, 0.8333, 0.4221], ["N", 0.0, 0.0, 0.4221], ["N", 0.1667, 0.3333, 0.4221], ["N", 0.3333, 0.6667, 0.4221], ["N", 0.3333, 0.1667, 0.4221], ["N", 0.5, 0.5, 0.4221], ["N", 0.6667, 0.8333, 0.4221], ["N", 0.5, 0.0, 0.4221], ["N", 0.6667, 0.3333, 0.4221], ["N", 0.8333, 0.6667, 0.4221], ["N", 0.8333, 0.1667, 0.4221], ["Ga", 0.0, 0.5, 0.38], ["Ga", 0.1667, 0.8333, 0.38], ["Ga", 0.0, 0.0, 0.38], ["Ga", 0.1667, 0.3333, 0.38], ["Ga", 0.3333, 0.6667, 0.38], ["Ga", 0.3333, 0.1667, 0.38], ["Ga", 0.5, 0.5, 0.38], ["Ga", 0.6667, 0.8333, 0.38], ["Ga", 0.5, 0.0, 0.38], ["Ga", 0.6667, 0.3333, 0.38], ["Ga", 0.8333, 0.6667, 0.38], ["Ga", 0.8333, 0.1667, 0.38], ["N", 0.1667, 0.6667, 0.3663], ["N", 0.3333, 1.0, 0.3663], ["N", 0.1667, 0.1667, 0.3663], ["N", 0.3333, 0.5, 0.3663], ["N", 0.5, 0.8333, 0.3663], ["N", 0.5, 0.3333, 0.3663], ["N", 0.6667, 0.6667, 0.3663], ["N", 0.8333, 1.0, 0.3663], ["N", 0.6667, 0.1667, 0.3663], ["N", 0.8333, 0.5, 0.3663], ["N", 0.0, 0.8333, 0.3663], ["N", 1.0, 0.3333, 0.3663], ["H", 0.3333, 1.0, 0.3443], ["H", 0.1667, 0.1667, 0.3443], ["H", 0.3333, 0.5, 0.3443], ["H", 0.5, 0.8333, 0.3443], ["H", 0.6667, 0.6667, 0.3443], ["H", 0.6667, 0.1667, 0.3443], ["H", 0.8333, 0.5, 0.3443], ["H", 0.0, 0.8333, 0.3443], ["H", 1.0, 0.3333, 0.3443], ["Ga", 0.0031, 0.4996, 0.999], ["Ga", 0.1638, 0.8286, 0.9967], ["Ga", 0.0038, 0.0019, 0.001], ["Ga", 0.1691, 0.3364, 0.0021], ["Ga", 0.3393, 0.6729, 0.0002], ["Ga", 0.3349, 0.1684, 0.999], ["Ga", 0.5061, 0.504, 0.0023], ["Ga", 0.6695, 0.8367, 0.0023], ["Ga", 0.5076, 0.0035, 0.9987], ["Ga", 0.6705, 0.3355, 0.0008], ["Ga", 0.8363, 0.6716, 0.9985], ["Ga", 0.8389, 0.1664, 0.0027], ["N", 0.1689, 0.6666, 0.0132], ["N", 0.3354, 0.9988, 0.011], ["N", 0.1691, 0.1691, 0.0142], ["N", 0.3375, 0.5047, 0.014], ["N", 0.5029, 0.8384, 0.0145], ["N", 0.5036, 0.3342, 0.0141], ["N", 0.6717, 0.6698, 0.0147], ["N", 0.8377, 0.9999, 0.0151], ["N", 0.6711, 0.1687, 0.0139], ["N", 0.8377, 0.504, 0.0131], ["N", 0.0033, 0.8344, 0.0138], ["N", 0.0036, 0.3368, 0.0151], ["Ga", 0.1666, 0.6669, 0.0552], ["Ga", 0.333, 0.999, 0.0544], ["Ga", 0.167, 0.1667, 0.056], ["Ga", 0.3338, 0.5012, 0.0561], ["Ga", 0.4999, 0.8342, 0.0561], ["Ga", 0.5002, 0.3329, 0.0559], ["Ga", 0.6682, 0.6671, 0.0562], ["Ga", 0.8343, 0.9997, 0.0566], ["Ga", 0.6665, 0.1666, 0.056], ["Ga", 0.8344, 0.5013, 0.0553], ["Ga", 0.0005, 0.8328, 0.0554], ["Ga", 0.0008, 0.3348, 0.0565], ["N", 0.0, 0.5, 0.0696], ["N", 0.1667, 0.8333, 0.0696], ["N", 0.0, 0.0, 0.0696], ["N", 0.1667, 0.3333, 0.0696], ["N", 0.3333, 0.6667, 0.0696], ["N", 0.3333, 0.1667, 0.0696], ["N", 0.5, 0.5, 0.0696], ["N", 0.6667, 0.8333, 0.0696], ["N", 0.5, 0.0, 0.0696], ["N", 0.6667, 0.3333, 0.0696], ["N", 0.8333, 0.6667, 0.0696], ["N", 0.8333, 0.1667, 0.0696], ["Ga", 0.0, 0.5, 0.1117], ["Ga", 0.1667, 0.8333, 0.1117], ["Ga", 0.0, 0.0, 0.1117], ["Ga", 0.1667, 0.3333, 0.1117], ["Ga", 0.3333, 0.6667, 0.1117], ["Ga", 0.3333, 0.1667, 0.1117], ["Ga", 0.5, 0.5, 0.1117], ["Ga", 0.6667, 0.8333, 0.1117], ["Ga", 0.5, 0.0, 0.1117], ["Ga", 0.6667, 0.3333, 0.1117], ["Ga", 0.8333, 0.6667, 0.1117], ["Ga", 0.8333, 0.1667, 0.1117], ["N", 0.1667, 0.6667, 0.1255], ["N", 0.3333, 1.0, 0.1255], ["N", 0.1667, 0.1667, 0.1255], ["N", 0.3333, 0.5, 0.1255], ["N", 0.5, 0.8333, 0.1255], ["N", 0.5, 0.3333, 0.1255], ["N", 0.6667, 0.6667, 0.1255], ["N", 0.8333, 1.0, 0.1255], ["N", 0.6667, 0.1667, 0.1255], ["N", 0.8333, 0.5, 0.1255], ["N", 0.0, 0.8333, 0.1255], ["N", 1.0, 0.3333, 0.1255], ["Ga", 0.1667, 0.6667, 0.1676], ["Ga", 0.3333, 1.0, 0.1676], ["Ga", 0.1667, 0.1667, 0.1676], ["Ga", 0.3333, 0.5, 0.1676], ["Ga", 0.5, 0.8333, 0.1676], ["Ga", 0.5, 0.3333, 0.1676], ["Ga", 0.6667, 0.6667, 0.1676], ["Ga", 0.8333, 1.0, 0.1676], ["Ga", 0.6667, 0.1667, 0.1676], ["Ga", 0.8333, 0.5, 0.1676], ["Ga", 0.0, 0.8333, 0.1676], ["Ga", 1.0, 0.3333, 0.1676], ["N", 0.0, 0.5, 0.1814], ["N", 0.1667, 0.8333, 0.1814], ["N", 0.0, 0.0, 0.1814], ["N", 0.1667, 0.3333, 0.1814], ["N", 0.3333, 0.6667, 0.1814], ["N", 0.3333, 0.1667, 0.1814], ["N", 0.5, 0.5, 0.1814], ["N", 0.6667, 0.8333, 0.1814], ["N", 0.5, 0.0, 0.1814], ["N", 0.6667, 0.3333, 0.1814], ["N", 0.8333, 0.6667, 0.1814], ["N", 0.8333, 0.1667, 0.1814], ["Ga", 0.0, 0.5, 0.2235], ["Ga", 0.1667, 0.8333, 0.2235], ["Ga", 0.0, 0.0, 0.2235], ["Ga", 0.1667, 0.3333, 0.2235], ["Ga", 0.3333, 0.6667, 0.2235], ["Ga", 0.3333, 0.1667, 0.2235], ["Ga", 0.5, 0.5, 0.2235], ["Ga", 0.6667, 0.8333, 0.2235], ["Ga", 0.5, 0.0, 0.2235], ["Ga", 0.6667, 0.3333, 0.2235], ["Ga", 0.8333, 0.6667, 0.2235], ["Ga", 0.8333, 0.1667, 0.2235], ["N", 0.1667, 0.6667, 0.2372], ["N", 0.3333, 1.0, 0.2372], ["N", 0.1667, 0.1667, 0.2372], ["N", 0.3333, 0.5, 0.2372], ["N", 0.5, 0.8333, 0.2372], ["N", 0.5, 0.3333, 0.2372], ["N", 0.6667, 0.6667, 0.2372], ["N", 0.8333, 1.0, 0.2372], ["N", 0.6667, 0.1667, 0.2372], ["N", 0.8333, 0.5, 0.2372], ["N", 0.0, 0.8333, 0.2372], ["N", 1.0, 0.3333, 0.2372], ["H", 0.3333, 1.0, 0.2592], ["H", 0.1667, 0.1667, 0.2592], ["H", 0.3333, 0.5, 0.2592], ["H", 0.5, 0.8333, 0.2592], ["H", 0.6667, 0.6667, 0.2592], ["H", 0.6667, 0.1667, 0.2592], ["H", 0.8333, 0.5, 0.2592], ["H", 0.0, 0.8333, 0.2592], ["H", 1.0, 0.3333, 0.2592], ["N", 0.18, 0.3352, 0.6457], ["Ta", 0.0672, 0.3263, 0.7269], ["O", 0.5611, 0.7343, 0.8513], ["O", 0.9612, 0.9389, 0.8022], ["O", 0.2277, 0.6977, 0.8488], ["O", 0.4122, 0.6351, 0.7941], ["O", 0.1677, 0.9509, 0.9081], ["O", 0.5052, 0.5051, 0.6404], ["O", 0.0222, 0.503, 0.6422], ["O", 0.4764, 0.6287, 0.6834], ["O", 0.7068, 0.6797, 0.7997], ["N", 0.2011, 0.5766, 0.9082], ["O", 0.6534, 0.5883, 0.8831], ["Ga", 0.3469, 0.3499, 0.9484], ["O", 0.8299, 0.8181, 0.8503], ["Ta", 0.7327, 0.4838, 0.8733], ["O", 0.2587, 0.4463, 0.8629], ["O", 0.6337, 0.3037, 0.6413], ["Ga", 0.0125, 0.3331, 0.6606], ["O", 0.0102, 0.6991, 0.6913], ["O", 0.5042, 0.5108, 0.9623], ["Ta", 0.9997, 0.3063, 0.9404], ["O", 0.0971, 0.8506, 0.8386], ["O", 0.4013, 0.8965, 0.9107], ["Ta", 0.1334, 0.6511, 0.672], ["Ta", 0.1493, 0.5299, 0.8681], ["Ga", 0.6426, 0.6691, 0.66], ["O", 0.5143, 0.2187, 0.809], ["O", 0.8146, 0.685, 0.6419], ["N", 0.5532, 0.7248, 0.9145], ["O", 0.7146, 0.4945, 0.7546], ["Ga", 0.5775, 0.115, 0.8322], ["Ga", 0.2838, 0.2888, 0.7403], ["O", 0.6078, 0.9066, 0.6995], ["Ga", 0.0242, 0.9819, 0.7381], ["O", 0.6944, 0.3381, 0.9608], ["O", 0.4128, 0.9171, 0.7378], ["Ta", 0.5963, 0.3176, 0.7714], ["O", 0.9627, 0.3925, 0.8665], ["Ga", 0.3473, 0.5004, 0.6576], ["N", 0.2322, 0.2001, 0.8154], ["Ta", 0.7204, 0.8004, 0.882], ["O", 0.7492, 0.0382, 0.7438], ["Ga", 0.655, 0.6767, 0.9445], ["O", 0.8099, 0.2336, 0.9175], ["O", 0.3079, 0.7782, 0.6854], ["Ta", 0.3913, 0.2428, 0.8372], ["Ga", 0.3759, 0.5803, 0.9064], ["N", 0.1234, 0.7893, 0.9564], ["Ta", 0.0341, 0.1213, 0.8145], ["O", 0.3123, 0.8845, 0.7964], ["Ta", 0.8657, 0.1828, 0.879], ["O", 0.6463, 0.1745, 0.696], ["O", 0.851, 0.5858, 0.843], ["Ta", 0.777, 0.1697, 0.7736], ["O", 0.3366, 0.1932, 0.9605], ["O", 0.5135, 0.9857, 0.6433], ["O", 0.8614, 0.8194, 0.9095], ["O", 0.7913, 0.3555, 0.7944], ["Ga", 0.7345, 0.8735, 0.7182], ["O", 0.1774, 0.3511, 0.9614], ["O", 0.7201, 0.1686, 0.8576], ["O", 0.0243, 0.2129, 0.69], ["Ta", 0.2535, 0.8477, 0.7589], ["Ga", 0.2687, 0.8673, 0.8344], ["O", 0.5848, 0.3198, 0.8606], ["Ga", 0.2503, 0.5484, 0.7732], ["N", 0.2517, 0.4466, 0.742], ["O", 0.352, 0.4042, 0.9116], ["O", 0.1092, 0.789, 0.6434], ["N", 0.9533, 0.6756, 0.7857], ["O", 0.8864, 0.1652, 0.9649], ["Ga", 0.511, 0.8445, 0.9396], ["N", 0.0451, 0.2415, 0.9062], ["O", 0.0713, 0.983, 0.6943], ["Ta", 0.9664, 0.8218, 0.6687], ["O", 0.8285, 0.4912, 0.9069], ["Ga", 0.8424, 0.5099, 0.9457], ["O", 0.0917, 0.4766, 0.692], ["N", 0.0863, 0.1689, 0.7446], ["N", 0.8367, 0.2005, 0.6446], ["O", 0.945, 0.1991, 0.7945], ["Ta", 0.9655, 0.5007, 0.7793], ["Ga", 0.5898, 0.0414, 0.7249], ["Ta", 0.0163, 0.861, 0.9363], ["O", 0.0115, 0.9866, 0.6433], ["O", 0.6525, 0.8252, 0.9634], ["O", 0.9854, 0.1458, 0.8521], ["Ga", 0.4769, 0.7972, 0.6698], ["O", 0.1039, 0.4989, 0.8015], ["Ga", 0.8073, 0.6809, 0.763], ["O", 0.5603, 0.0188, 0.9589], ["Ta", 0.3596, 0.0254, 0.8956], ["O", 0.7598, 0.9859, 0.8881], ["N", 0.4006, 0.0339, 0.8529], ["Ta", 0.1711, 0.1654, 0.6711], ["Ta", 0.5389, 0.6284, 0.8188], ["O", 0.6212, 0.8089, 0.6421], ["O", 0.4757, 0.4436, 0.8291], ["O", 0.3459, 0.7088, 0.9606], ["Ta", 0.9274, 0.7627, 0.8213], ["O", 0.7894, 0.789, 0.6857], ["N", 0.8233, 0.6689, 0.9564], ["Ta", 0.6566, 0.1632, 0.6575], ["O", 0.154, 0.9316, 0.7482], ["O", 0.0179, 0.9873, 0.9613], ["Ga", 0.641, 0.1844, 0.937], ["O", 0.5066, 0.1776, 0.9133], ["O", 0.4264, 0.2919, 0.7586], ["Ga", 0.172, 0.6575, 0.9421], ["O", 0.2985, 0.1913, 0.8746], ["N", 0.0019, 0.4862, 0.9567], ["O", 0.3146, 0.6485, 0.6425], ["N", 0.8403, 0.8364, 0.7428], ["N", 0.6246, 0.1881, 0.7526], ["O", 0.2978, 0.2652, 0.6993], ["N", 0.9398, 0.358, 0.7496], ["Ga", 0.2063, 0.2815, 0.8863], ["O", 0.2943, 0.1576, 0.6444], ["O", 0.6559, 0.0624, 0.8033], ["O", 0.1653, 0.649, 0.7557]]}, "definitions": "The barrier for holes is the channel's valence edge less the insulator's, and that for electrons is the insulator's conduction edge less the channel's. By our own rule, the glass's valence edge passes over one filled level for every 20 anions, which in oxides usually puts it 0.2 to 0.7 eV under the highest, and with nitrogen can put it further. Its conduction edge passes over up to as many empty levels that are spread over fewer than ten atoms.", "run_times": ["r²SCAN and HSE06 on the channel's crystal (4 atoms): 11 s on 16 vCPUs (Intel Xeon).", "melt, quench and vibrations of the glass with PET-MAD, 6 runs (107 atoms): 861 to 2,246 s each on 4 vCPUs (AMD EPYC, Intel Xeon).", "r²SCAN relaxation of the glass in the DFT code, 6 runs (107 atoms): 145 to 1,886 s each on 16 vCPUs (AMD EPYC).", "levels of the glass in the DFT code, once with HSE06 and twice with dielectric-dependent PBE0, 6 runs (107 atoms): 310 to 446 s each on 16 vCPUs (AMD EPYC, Intel Xeon).", "melt and quench of the insulator on the channel with PET-MAD, 10 runs (289 atoms): 1,033 to 3,364 s each on 16 vCPUs (AMD EPYC).", "r²SCAN relaxation of the stack in the DFT code, 10 runs (379 atoms): 379 to 850 s each on 16 vCPUs (AMD EPYC, Intel Xeon)."]}